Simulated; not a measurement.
{"fragment": "Ir(Me-amd)(CO)2", "formula": "IrC6H9N2O2", "covered_by": "C2H5*, 8 in the cell, or 5.0 a nm²", "abbreviations": {"Me-amd": "N,N'-dimethylacetamidinate, C4H9N2"}, "face": "Ir(111)", "about": "Part of a network of reactions for the thermal atomic layer deposition of Ir on itself. The slab was cut from the crystal at rev-vdW-DF2's lattice (a = 3.859 Å), and is 11.1 Å thick, with its lowest 67% of atoms held. In rev-vdW-DF2's tests of this slab with Cl, CO and an adatom, a finer k-mesh than the energies' moved an energy of adsorption by up to 0.02 eV (1.0%), a wider cell (where the site was the same) by 0.05 eV (2.3%), and more held layers by 0.06 eV (2.9%), where the percentages are of those energies' mean size.", "method": "Plane-wave PAW DFT in our DFT code. rev-vdW-DF2 made the structures and vibrations, from starts that learned potentials proposed, and r²SCAN+rVV10, optB88-vdW and RPBE are single points on those structures. optB88-vdW is close kin to rev-vdW-DF2, so their agreement shows little. RPBE has no dispersion, so it binds large fragments too weakly, to the slab and to each other. A star marks what is adsorbed. Energies are electronic, with no zero-point energy unless they say so. PET-MAD ran with D3 dispersion. The slab is Ir150, with its lowest 100 atoms held, in a cell of 1.61 nm² by 32.5 Å, with a dipole correction. Its k-mesh is 2×2 shifted for structures and 3×3 shifted for energies, which are extrapolated from a Gaussian smearing of 0.2 eV. Each energy had a search for lower electronic states. rev-vdW-DF2's also tested for a magnet, and the other methods have spin only where it found one. In a bond or a structure the slab's atoms are marked (s) and the layer's (l), and z is from the slab's highest atom under the layer alone. Atoms count as bonded within 1.22 times the sum of their covalent radii plus 0.1 Å, and hollows of different stacking aren't told apart. Wavenumbers are with the slab held still, so by the reduced mass the stretch of a bond to one of its atoms is too low, by up to about half where that atom is much the lighter. The layer is held still too, so the stretch of a heavy atom's bond to one of its light atoms can be several times too low. The layer's copies are spectators, and whatever the equation names is added to them. Every structure has that same count, which stay whole on the slab but are arranged anew, and its energy is taken against the layer alone, as its own search arranged it, which needn't be the lowest way. What is added can squeeze the spectators into the rest of a small cell, which can cost more than on a wide face at this coverage. Only a metal atom that is added, bare or in a complex, may bond to spectators, and not if one of its ligands is their like. Any other bond to one counts as another species, and so as another step. Whether such a layer would form, or last at a process's temperature, isn't tested here.", "the_layer_alone_in_rev-vdW-DF2": {"copies_by_their_bonds": {"C to 1 Ir": 8}}, "known_errors": ["Against 9 binding energies of H, O and small molecules on Ru, Rh and Ir, derived from measurements, the mean absolute error was 0.33 eV (29% of the mean size) in rev-vdW-DF2, 0.49 (43%) in r²SCAN+rVV10, 0.33 (29%) in optB88-vdW and 0.29 (25%) in RPBE. In rev-vdW-DF2, all of them were too strong. RPBE's error is mostly that of NH₃ and two alkanes, which it binds too weakly or not at all. In rev-vdW-DF2, 7 differences between them of over 0.2 eV (0.61 on average) were 25% off, and 100% had the right sign. So rev-vdW-DF2 missed our pass mark (0.2 eV and 25%, with differences under 50% off and 85% right in sign). Trends between faces are barely tested. No measured case had a halogen, a precursor or a large ligand, or was on Mo or a compound.", "In all 26 whole reactions that were checked against tabulated enthalpies (of metal halides, carbonyls and RuO₄), all four methods put the way from the gaseous precursor to the film too far uphill, by a mean 1.6 to 1.9 eV a molecule (47% to 57% of the mean size). Their spread doesn't show this error, and how it's shared among the steps is unknown.", "That check is of clean faces. Among spectators only two values were checked, water's binding among O on Ru and CO's barrier to burning among O on Rh (with 0.44 of a layer, against the measured 0.5), and the mean absolute error was 0.18 eV (20% of the mean size) in rev-vdW-DF2, 0.33 (37%) in r²SCAN+rVV10, 0.18 (21%) in optB88-vdW and 0.27 (30%) in RPBE. These are too few for a pass.", "A lower arrangement may exist. A fragment that is no step's reactant has seldom had such a start.", "Of 161 random states and tops on covered faces, a search twice as long from another seed found one lower by over 0.1 eV for 29 (18%), by 1.12 eV at most, and only a higher one for 25. It found one for 1 of the 2 that had none.", "In 14 random cases with no spin in the narrower cells, VASP's r²SCAN+rVV10 gave the saddles' heights over their two ends within 0.008 eV of this program's on average (1.0% of their mean size), and 0.04 eV at worst."], "search": "The learned potential PET-MAD relaxed 56 starts, and then 32 changes to the lowest. The starts brought the free molecule down onto the layer or into a hole in it, or took its poses from the clean face, so a lower form may lie behind a barrier. Some were set aside, as two spectators came within bonding distance (1 start). Another learned potential relaxed the lowest again. DFT relaxed 5 of the proposed structures. The given state is from one that was taken from the path of a step.", "reaction": "Ir(Me-amd)(CO)2(g) → Ir(Me-amd)(CO)2*", "its_energy_eV": {"covered": {"rev-vdW-DF2": -1.31, "r²SCAN+rVV10": -1.97, "optB88-vdW": -1.3, "RPBE": 1.97, "range": "3.94 eV, 241% of their mean size (0.67 eV without RPBE)", "signs": "differ, but only by RPBE's"}, "clean": {"rev-vdW-DF2": -3.39, "r²SCAN+rVV10": -3.96, "optB88-vdW": -3.36, "RPBE": -1.46}}, "rise_from_the_clean_face_eV": {"rev-vdW-DF2": 2.08, "r²SCAN+rVV10": 1.99, "optB88-vdW": 2.06, "RPBE": 3.43, "range": "1.44 eV, 60% of their mean size (0.09 eV without RPBE)", "signs": "agree"}, "entrance": "PET-MAD pressed the molecule through the layer onto the slab and lifted it off in several ways, and DFT relaxed only the highest point of the lowest one or two, with the height of its centre held and springs that keep its bonds from stretching far, which can raise it. A point whose layer then moved by over 0.8 Å is passed over, so the easiest way in may be lower. It lay 5.6 Å from the slab, and at 0.80 eV against the free molecule in rev-vdW-DF2. It was still 1.3 Å above the layer there, so that energy probably comes from bending the molecule or rearranging the layer, which weren't told apart. It may be a real cost of getting ready to bind, or may be the search's. The layer moved by up to 0.8 Å in that relaxation, so a point further in may lie higher.", "in_rev-vdW-DF2": {"bonded": "Ir to 3 Ir; C to 1 Ir (×2)", "bonded_on_the_clean_face": "Ir to 3 Ir; C to 1 Ir (×2)", "bonds_to_the_slab_Å": {"Ir1–Ir(s)": [2.65, 2.74, 2.8], "C17–Ir(s)": [1.93], "C19–Ir(s)": [1.94]}, "own_bonds_Å": {"Ir1–N6": 2.11, "C2–N6": 1.45, "N6–C7": 1.33, "C7–C8": 1.49, "Ir1–N12": 2.05, "C7–N12": 1.34, "N12–C13": 1.45, "Ir1–C17": 2.04, "C17–O18": 1.19, "Ir1–C19": 2.05, "C19–O20": 1.19}, "bader_charge_e": -0.2, "bader_charges_e": {"Ir1": 0.64, "C2": 0.35, "N6": -1.11, "C7": 1.03, "C8": 0.02, "N12": -1.07, "C13": 0.35, "C17": 0.78, "O18": -1.11, "C19": 0.77, "O20": -1.11}, "work_function_eV": {"the_layer_alone": 4.59, "with_it": 3.91}, "wavenumbers_cm-1": "61 72 78 84 88 103 111 122 140 159 175 213 221 232 250 256 269 282 341 382 421 434 460 491 494 539 540 568 581 794 924 1007 1049 1082 1101 1118 1138 1202 1348 1375 1390 1412 1419 1428 1437 1443 1455 1494 1535 1737 1752 2917 2945 2949 2969 3003 3019 3033 3051 3056", "to_the_nearest_spectators_Å": ["H16–H(l) 2.12", "O20–H(l) 2.24", "H5–H(l) 2.28"], "structure_Å": "Ir1 0.00 0.00 2.17; C2 2.08 1.21 4.46; H3 2.54 2.16 4.16; H4 2.00 1.19 5.56; H5 2.76 0.40 4.17; N6 0.80 1.02 3.83; C7 -0.36 1.01 4.48; C8 -0.58 1.34 5.92; H9 0.12 2.11 6.26; H10 -0.44 0.44 6.55; H11 -1.61 1.69 6.07; N12 -1.31 0.60 3.63; C13 -2.58 0.06 4.07; H14 -2.47 -0.85 4.68; H15 -3.14 0.82 4.65; H16 -3.18 -0.18 3.19; C17 -1.12 -1.69 1.93; O18 -1.26 -2.44 2.84; C19 1.71 -1.12 2.00; O20 2.38 -1.48 2.92; Ir(s) 1.47 -1.12 0.07; Ir(s) 0.04 1.28 -0.15; Ir(s) -1.34 -1.17 0.08; H(l) -4.29 1.39 2.31; H(l) 4.08 -2.71 2.14; H(l) 4.83 1.34 4.02"}, "run_times": ["a search for a fragment's layers with the learned potential PET-MAD (262 atoms): 10,130 s on 16 vCPUs (Intel Xeon).", "anneals by molecular dynamics, and relaxations with a learned potential, and not DFT (206 atoms): 60 s on one shared H100.", "relaxations with a learned potential, and not DFT, 2 runs (206 to 226 atoms): 1 to 5 s each on one shared H100.", "rev-vdW-DF2 relaxation of a slab in our DFT code, 4 runs (206 atoms): 205 to 433 s each on 16 vCPUs (AMD EPYC, Intel Xeon).", "rev-vdW-DF2 single point on a slab in our DFT code, with a search for lower electronic states, 4 runs (206 to 226 atoms): 932 to 2,851 s each on 32 vCPUs (Intel Xeon).", "a search for a fragment's poses with the learned potential PET-MAD (170 atoms): 3,272 s on 16 vCPUs (AMD EPYC).", "a search for a fragment's poses among spectators with the learned potential PET-MAD (226 atoms): 4,697 s on 16 vCPUs (Intel Xeon).", "rev-vdW-DF2 relaxation of a slab in our DFT code, 5 runs (226 atoms): 403 to 1,111 s each on 32 vCPUs (AMD EPYC, Intel Xeon).", "r²SCAN+rVV10 single point on a slab in our DFT code, with a search for lower electronic states, 4 runs (206 to 226 atoms): 415 to 1,029 s each on 32 vCPUs (AMD EPYC, Intel Xeon).", "optB88-vdW single point on a slab in our DFT code, with a search for lower electronic states, 4 runs (206 to 226 atoms): 143 to 278 s each on 32 vCPUs (AMD EPYC).", "RPBE single point on a slab in our DFT code, with a search for lower electronic states, 4 runs (206 to 226 atoms): 185 to 272 s each on 32 vCPUs (AMD EPYC, Intel Xeon).", "rev-vdW-DF2 single point on a slab in our DFT code, with a search for lower electronic states, 2 runs (206 atoms): 124 to 179 s each on 16 vCPUs (AMD EPYC, Intel Xeon).", "rev-vdW-DF2 force constants of an adsorbate by finite differences in our DFT code, 4 runs (226 atoms): 2,025 to 8,384 s each on 16 vCPUs (AMD EPYC, Intel Xeon).", "rev-vdW-DF2 relaxation with a molecule's height held in our DFT code, with the learned potential PET-MAD choosing the steps, 2 runs (226 atoms): 706 to 2,299 s each on 32 vCPUs (AMD EPYC, Intel Xeon).", "a run of our DFT code that needed more memory (206 atoms): 798 s on 32 vCPUs (Intel Xeon).", "rev-vdW-DF2 single point on a slab in our DFT code, with a search for lower electronic states (206 atoms): 881 s on 60 vCPUs (AMD EPYC)."]}